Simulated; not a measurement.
{"formula": "Sr3Au4Zn7", "space_group": "C2/m", "property": "relaxed structure and formation energy", "method": {"name": "r²SCAN", "program": "dft", "known_error": "On alloys and other crystals with few anions or none in our tests, it missed measured formation enthalpies by 0.05 eV per atom and volumes by 1.5% on average. Its competing phases and elements may have used any of our builds. Put on one zero, their energies agreed within 0.13 meV per atom in nine of ten, but about one magnetic run in fifty ended in another state."}, "notes": ["A learned potential took the relaxation's first steps, and DFT finished it. No distortion of lower symmetry was looked for, except any that an order of spins or orbitals brings, so the crystal may be unstable against one.", "The values with spin–orbit coupling rest on a further run, with no atom moved. All the others leave it out.", "The hull is built from a list of measured and predicted phases of these elements, in the same method. Most of those were relaxed by a learned potential and then loosely by DFT, which in a few left the potential's cell as it was.", "In our tests the cohesive energies of 22 transition metals missed by 0.4 eV per atom on average, and a compound carries its elements' errors in proportion.", "The states at the Fermi level are averaged over about 0.1 eV.", "A label such as Sr1 counts that element's sites, in the structure's order.", "The formation energy is relative to fcc Sr (ferromagnetic in r²SCAN, unlike the real metal; the moments lower that metal by about 8 meV per Sr atom), fcc Au and hcp Zn.", "Our list of phases has no other structure of this formula, so none was compared."], "structure": {"cell": {"a": 16.373, "b": 4.39, "c": 9.438, "beta": 121.21}, "sites": [["Sr", "2a", 0, 0, 0], ["Sr", "4i", 0.2937, 0, 0.3186], ["Au", "4i", 0.125, 0, 0.8305], ["Au", "4i", 0.3607, 0, 0.7345], ["Zn", "2c", 0, 0, 0.5], ["Zn", "4i", 0.1082, 0, 0.3859], ["Zn", "4i", 0.3221, 0, 0.9843], ["Zn", "4i", 0.4916, 0, 0.3162]], "relaxed_in": "r²SCAN", "before_relaxation": {"source": "a calculated one from the Alexandria database", "space_group": "C2/m", "cell": {"a": 16.484, "b": 4.536, "c": 9.615, "beta": 124.23}, "sites": [["Sr", "2a", 0, 0, 0], ["Sr", "4i", 0.2987, 0, 0.3004], ["Au", "4i", 0.1237, 0, 0.8394], ["Au", "4i", 0.3443, 0, 0.7099], ["Zn", "2c", 0, 0, 0.5], ["Zn", "4i", 0.1319, 0, 0.415], ["Zn", "4i", 0.3295, 0, 0.9822], ["Zn", "4i", 0.4985, 0, 0.3094]]}}, "values": {"formation_energy_eV_per_atom": -0.473, "energy_above_hull_meV_per_atom": 31, "cohesive_energy_eV_per_atom": 2.57, "band_gap_eV": 0.0, "states_at_fermi_level_per_eV_per_atom": 0.38, "unenhanced_sommerfeld_coefficient_mJ_per_K2_per_mol_of_atoms": 0.91, "density_g_per_cm3": 8.63, "volume_Å3_per_atom": 20.72, "magnetic_order": "none", "formation_energy_with_spin_orbit_eV_per_atom": -0.481, "band_gap_with_spin_orbit_eV": 0.0, "states_at_fermi_level_with_spin_orbit_per_eV_per_atom": 0.39, "dimensions_of_bonding": 3, "is_polar": false, "nearest_neighbours_Å": {"Zn–Zn": 2.5, "Au–Zn": 2.64, "Sr–Zn": 3.12, "Sr–Au": 3.18}, "neighbours": {"Sr1": "6 Zn (2 at 3.12 and 4 at 3.59 Å) and 6 Au (2 at 3.18 and 4 at 3.22 Å)", "Sr2": "5 Au (2 at 3.19, 2 at 3.24 and 1 at 3.49 Å) and 8 Zn at 3.25 to 3.42 Å", "Au1": "6 Zn at 2.66 to 2.77 Å and 3 Sr (1 at 3.18 and 2 at 3.24 Å)", "Au2": "4 Zn (2 at 2.64, 1 at 2.70 and 1 at 2.74 Å) and 5 Sr (2 at 3.19, 2 at 3.22 and 1 at 3.49 Å)", "Zn1": "6 Zn (2 at 2.50 and 4 at 2.76 Å) and 2 Au at 2.70 Å", "Zn2": "3 Zn (1 at 2.50 and 2 at 2.76 Å), 2 Au at 2.64 Å and 4 Sr (1 at 3.12, 2 at 3.25 and 1 at 3.41 Å) [1 more Au at 3.27 Å]", "Zn3": "4 Au (2 at 2.66, 1 at 2.74 and 1 at 2.77 Å), 1 Zn at 2.92 Å and 5 Sr (2 at 3.31, 1 at 3.42 and 2 at 3.59 Å) [2 more Zn at 3.35 Å]", "Zn4": "3 Au (1 at 2.70 and 2 at 2.76 Å), 6 Zn (4 at 2.76, 1 at 2.92 and 1 at 3.34 Å) and 2 Sr at 3.25 and 3.42 Å"}, "lowest_mixture_of_other_formulas": [{"formula": "Sr3Au4Zn4", "space_group": "Immm", "share_of_atoms": 0.601, "formation_energy_eV_per_atom": -0.598, "structure_is_from": "OQMD"}, {"formula": "Sr4Zn51", "space_group": "R-3", "share_of_atoms": 0.231, "formation_energy_eV_per_atom": -0.219, "structure_is_from": "the Materials Project"}, {"formula": "SrAu2Zn2", "space_group": "I4/mmm", "share_of_atoms": 0.168, "formation_energy_eV_per_atom": -0.558, "structure_is_from": "OQMD"}], "energy_above_that_mixture_meV_per_atom": 31}, "notes_on_the_results": {"notes": ["No lower state came from starting with parallel spins."]}, "run_times": {"relaxation_and_ground_state": ["The learned potential PET-MAD, first guess at the structure, which DFT may not use (14 atoms): 11 s on 4 vCPUs (AMD EPYC).", "r²SCAN single point, 2 runs (14 atoms): 23 s (120 k-points, light settings) and 24 s (40 k-points, spin-polarised) on 4 vCPUs (AMD EPYC).", "r²SCAN single point, 3 runs (14 atoms): from 12 s (120 k-points, spin-polarised, light settings) to 20 s (324 k-points) on 16 vCPUs (AMD EPYC), summing to 45 s.", "r²SCAN relaxation, 2 runs (14 atoms): 26 s (324 k-points, 4 steps) and 28 s (135 k-points, 9 steps) on 16 vCPUs (AMD EPYC).", "r²SCAN single point with band energies (14 atoms, 144 k-points, bands at 225 k-points): 29 s on 16 vCPUs (AMD EPYC).", "r²SCAN single point with density of states (14 atoms, 81 k-points, 648-point k-mesh for the density of states): 15 s on 16 vCPUs (AMD EPYC).", "r²SCAN+SOC single point with density of states (14 atoms, 81 k-points, 648-point k-mesh for the density of states): 75 s on 16 vCPUs (AMD EPYC).", "Together these used 62 vCPU-minutes."]}}